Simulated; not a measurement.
{"formula": "Zr3Al", "space_group": "P6_3/mmc", "property": "relaxed structure and formation energy", "method": {"name": "r²SCAN", "program": "dft", "known_error": "On alloys and other crystals with few anions or none in our tests, it missed measured formation enthalpies by 0.05 eV per atom and volumes by 1.5% on average. Its competing phases and elements may have used any of our builds. Put on one zero, their energies agreed within 0.13 meV per atom in nine of ten, but about one magnetic run in fifty ended in another state."}, "notes": ["A learned potential took the relaxation's first steps, and DFT finished it. No distortion of lower symmetry was looked for, except any that an order of spins or orbitals brings, so the crystal may be unstable against one.", "The hull is built from a list of measured and predicted phases of these elements, in the same method. Most of those were relaxed by a learned potential and then loosely by DFT, which in a few left the potential's cell as it was.", "In our tests the cohesive energies of 22 transition metals missed by 0.4 eV per atom on average, and a compound carries its elements' errors in proportion.", "The states at the Fermi level are averaged over about 0.1 eV.", "The formation energy is relative to ω-Zr (lower in r²SCAN than its usual form) and fcc Al.", "The relaxed crystal is itself among the listed phases, one from the Materials Project."], "values": {"formation_energy_eV_per_atom": -0.301, "energy_above_hull_meV_per_atom": 9, "cohesive_energy_eV_per_atom": 5.47, "band_gap_eV": 0.0, "states_at_fermi_level_per_eV_per_atom": 0.6, "unenhanced_sommerfeld_coefficient_mJ_per_K2_per_mol_of_atoms": 1.42, "density_g_per_cm3": 5.92, "volume_Å3_per_atom": 21.09, "magnetic_order": "none", "dimensions_of_bonding": 3, "is_polar": false, "nearest_neighbours_Å": {"Zr–Zr": 3.0, "Zr–Al": 3.07}, "neighbours": {"Zr": "8 Zr (2 at 3.00, 4 at 3.13 and 2 at 3.20 Å) and 4 Al (2 at 3.07 and 2 at 3.10 Å) [anticuboctahedron]", "Al": "12 Zr (6 at 3.07 and 6 at 3.10 Å) [anticuboctahedron]"}, "lowest_mixture_of_other_formulas": [{"formula": "Zr4Al3", "space_group": "P6/mmm", "share_of_atoms": 0.583, "formation_energy_eV_per_atom": -0.512, "structure_is_from": "the Materials Project"}, {"formula": "Zr", "share_of_atoms": 0.417}], "energy_above_that_mixture_meV_per_atom": -2}, "measured": ["Measured on Zr3Al (Pm-3m): band gap 0 eV (a metal, no gap).", "Measured on Zr3Al (Pm-3m): density 5.971 g/cm³ (X-ray density).", "Measured on Zr3Al (Pm-3m): volume 21.18 Å³/atom (diffraction)."], "structure": {"cell": {"a": 6.204, "c": 5.061}, "sites": [["Zr", "6h", 0.8279, 0.6558, 0.25], ["Al", "2c", "1/3", "2/3", 0.25]], "relaxed_in": "r²SCAN", "before_relaxation": {"source": "a calculated one from the Open Quantum Materials Database", "space_group": "P6_3/mmc", "cell": {"a": 6.203, "c": 5.075}, "sites": [["Zr", "6h", 0.8286, 0.6572, 0.25], ["Al", "2c", "1/3", "2/3", 0.25]]}}, "notes_on_the_results": {"notes": ["The crystal lies 9 meV per atom above another structure of this formula, one from the Materials Project in space group Pm-3m. That structure has a formation energy of −0.309 eV per atom and 21.0 Å³ per atom, and is listed with 4 atoms in its primitive cell. On its own mesh of k-points, that structure's gap is zero in r²SCAN. The Materials Project or the COD lists a sample in that space group.", "No lower state came from starting with parallel spins."]}, "run_times": {"relaxation_and_ground_state": ["The learned potential PET-MAD, first guess at the structure, which DFT may not use (8 atoms): 15 s on 4 vCPUs (AMD EPYC).", "r²SCAN single point, 5 runs (8 atoms): from 4 s (252 k-points, light settings) to 10 s (80 k-points, spin-polarised) on 4 vCPUs (AMD EPYC), summing to 35 s.", "r²SCAN relaxation (8 atoms, 288 k-points, 6 steps): 9 s on 4 vCPUs (AMD EPYC).", "r²SCAN single point with band energies (8 atoms, 392 k-points, bands at 136 k-points): 11 s on 4 vCPUs (AMD EPYC).", "Together these used 4.7 vCPU-minutes."]}}